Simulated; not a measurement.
{"formula": "KMnP", "space_group": "P4/nmm", "property": "altermagnetism and spin splitting", "method": {"name": "r²SCAN+rVV10", "program": "dft", "known_error": "Its classing of a given order agreed with a second analysis for all 137 antiferromagnets in our tests, so it is as sure as the calculated order and structure."}, "notes": ["In the calculated order, spins are opposed in all of the Mn–Mn pairs at 2.96 Å and in none at 4.19 Å. The real crystal's pattern can be another.", "The remaining notes are on the crystal's structure and ground state.", "Without a U, the gap in r²SCAN+rVV10 of a compound with moments on an open d shell can be several times too narrow.", "r²SCAN+rVV10 can choose the wrong magnetic order, or give one to a crystal that really has none."], "caution": "The crystal's structure or ground state is in some doubt; see the notes after the results.", "values": {"is_altermagnet": false, "largest_spin_moment_within_a_sphere_μB": 3.88}, "measured": ["Measured: ordered moment 3.96 μB (powder, for Mn, 12 K, neutron diffraction)."], "structure": {"origin_choice": 2, "cell": {"a": 4.192, "c": 7.607}, "sites": [["K", "2c", 0.25, 0.25, 0.3561], ["Mn", "2a", 0.75, 0.25, 0], ["P", "2c", 0.25, 0.25, 0.8235]], "relaxed_in": "r²SCAN+rVV10", "starting_structure": "a calculated one from the Materials Project"}, "ground_state": {"method": "r²SCAN+rVV10", "program": "dft", "energy_above_hull_meV_per_atom": 0, "magnetic_order": "antiferromagnetic"}, "notes_on_the_results": {"notes": ["It isn't an altermagnet, since a translation takes one spin's atoms to the other's, which makes the two spins' bands the same at every k-point. None of the orders that were searched is one.", "The remaining notes are on the crystal's structure and ground state.", "The crystal's relaxation moved far from the starting structure.", "The crystal's strongest bonds, judged by their lengths, formed layers before its relaxation, and now form a three-dimensional network."]}}